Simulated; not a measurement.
{"material": "P-6m2 MoP(0001) on Cmce CoGe₂(201)", "family": "joints between two conductors", "design": {"substrate": "CoGe2", "film": "MoP", "fit": 1}, "method": "One abrupt interface between two stoichiometric slabs in vacuum, at 0 K, with the film strained to the substrate. Indices are on the axes of each space group's standard setting. Each crystal was relaxed beforehand in r²SCAN+rVV10 in VASP. The learned potential PET-MAD ranked its faces and endings, and with D3 chose the arrangement, and but for magnetic metals and some other magnets set the film's thinning and inner displacements and each slab's far face, which DFT holds as they are. r²SCAN+rVV10 in our DFT code (PAW, 480 eV, dipole correction) relaxed up to 6 Å on each side of the interface, and the same atoms of each slab alone, for up to three pairs of endings. The values are those of the pair with the highest work of separation less the cost of its two cuts, which is the potential's less what the bare slabs gain in DFT.", "check_against_measurements": {"summary": "The works were compared with published values for 30 pairs. The 6 pairs of solid elements, whose values rest on estimated surface energies, were 0.27 J/m² off (root mean square), but the 24 of a metal on a carbide, nitride or boride, mostly measured as liquid drops and then raised by 28% (the median by which the solid metals' calculated surface energies exceed their liquids' measured surface tensions), were 1.3 J/m² too high on average, and their differences hardly beat predicting none (1.15 against 1.26 J/m²). The work functions of 41 faces, nearly all of elements, were 0.31 eV off, and 0.11 eV too low on average. Works between other compounds, and the distance, are unchecked. About a fifth of the library was added after this comparison: most of its magnets, ordered alloys and semimetals, every crystal of over 24 atoms, and those with Pr, Nd or a noble gas.", "properties": {"work of separation": {"bar": "missed, with an error in a change of 1.18 J/m², against a bar of 0.45 and 1.44 for predicting no change", "least_change_taken_as_resolved": "1.45 J/m²"}, "contact potential": {"bar": "missed, with an error in a change of 0.41 eV, against a bar of 0.30 and 0.82 for predicting no change", "least_change_taken_as_resolved": "0.45 eV"}}}, "warnings": ["Nothing tests how far the two crystals would react in time, or whether this interface could be grown. Other faces, endings or oxygen contents can give very different values."], "substrate": {"formula": "CoGe2", "space_group": "Cmce", "lattice_lengths_A": [10.748, 5.582, 5.584], "face": "(201)", "cells_in_the_ending": 1, "outer_planes_before_relaxing": "CoGe, CoGe₂ at 0.4 Å, Ge at 0.7 Å, CoGe at 2.1 Å", "on_the_relaxed_bare_face": "each element's outermost atom lies at a depth of 0.0 Å for Ge and 0.3 Å for Co", "bare_work_function_eV": 4.83}, "film": {"formula": "MoP", "space_group": "P-6m2", "lattice_lengths_A": [3.229, 3.229, 3.18], "face": "(0001)", "cells_in_the_ending": 1, "outer_planes_before_relaxing": "Mo, P at 1.6 Å", "on_the_relaxed_bare_face": "each element's outermost atom lies at a depth of 0.0 Å for Mo and 1.4 Å for P", "note": "The lattice lengths are the unstrained crystal's, and the bare levels the strained film's.", "bare_work_function_eV": 4.25}, "fit": "5 cells of MoP(0001) on 1 of CoGe₂(201), with [10-10] along [010], in 43.3 Å² and 76 atoms; the film is strained by −0.2% and −4.0% in the plane and +1.4% along its normal", "values": {"work_of_separation_J_per_m2": 4.25, "shortest_distance_across_A": 2.48, "contact_potential_eV": -0.58}, "standard_errors": {}, "definitions": {"work_of_separation_J_per_m2": "The energy to part the interface into two relaxed slabs, with the film still strained.", "shortest_distance_across_A": "The shortest distance between an atom of the substrate and one of the film.", "contact_potential_eV": "The film's work function less the substrate's, on the bare faces that join."}, "search": ["the learned potential PET-MAD, with D3's dispersion, relaxed 32 placings of 2 pairs of endings, and has a work of separation of 4.52 J/m² for this one", "CoGe₂ ends, before relaxing and in one cell of its face, in CoGe, CoGe₂ at 0.4 Å, Ge at 0.7 Å, CoGe at 2.1 Å", "MoP ends, before relaxing and in one cell of its face, in Mo, P at 1.6 Å"], "other_endings": [], "bonding": "shortest distance across 2.48 Å (Mo–Co, the film's atom first); contacts within 1.17 times their covalent radii and 0.7 Å of both atoms' shortest: Mo–Co 13.9 per nm² at 2.48–3.11 Å, Mo–Ge 25.4 per nm² at 2.49–3.14 Å", "structure": {"cell_A": [[5.582, 0.0, 0.0], [-2.791, 7.75, 0.0], [0.0, 0.0, 38.4]], "symbols": "Ge Co Ge Ge Co Ge Ge Co Ge Ge Co Ge Ge Co Ge Ge Co Ge Ge Co Ge Ge Co Ge Ge Co Ge Ge Co Ge Ge Co Ge Ge Co Ge P Mo P Mo P Mo P Mo P Mo P Mo P Mo P Mo P Mo P Mo P Mo P Mo P Mo P Mo P Mo P Mo P Mo P Mo P Mo P Mo", "substrate_atoms": 36, "positions_from_the_learned_potential_A": [[1.52, 4.34, 7.57], [0.05, 2.55, 7.9], [4.19, 0.6, 7.8], [1.39, 0.56, 7.84], [2.77, 6.34, 8.0], [-1.1, 4.68, 8.05], [0.82, 6.12, 9.36], [2.78, 4.53, 9.79], [4.18, 2.55, 9.75], [1.43, 2.55, 9.78], [2.79, 0.57, 9.9], [-1.92, 6.81, 10.11], [4.71, 0.32, 11.37], [-0.01, 6.55, 11.67], [-1.41, 4.56, 11.71], [1.37, 4.58, 11.72], [-0.01, 2.58, 11.76], [1.91, 1.08, 12.08], [3.68, 2.36, 13.27], [0.0, 0.82, 13.56], [-1.38, 6.59, 13.65], [1.4, 6.58, 13.65], [2.8, 4.64, 13.74], [0.87, 3.1, 13.99], [-0.85, 4.38, 15.24], [2.79, 2.84, 15.47], [1.39, 0.83, 15.56], [4.21, 0.86, 15.52], [0.0, 6.63, 15.65], [1.96, 5.11, 16.04], [-1.97, 6.31, 17.49], [0.09, 4.78, 17.46], [1.42, 2.8, 17.49], [4.07, 2.85, 17.38], [0.02, 0.93, 17.48], [0.69, 7.34, 17.78], [0.59, 1.29, 30.83], [2.43, 1.29, 29.2], [0.58, 1.29, 27.6], [2.43, 1.29, 25.98], [0.58, 1.3, 24.36], [2.43, 1.31, 22.76], [0.58, 1.29, 21.11], [2.35, 1.28, 19.53], [0.59, 4.39, 30.83], [2.43, 4.39, 29.2], [0.58, 4.39, 27.6], [2.43, 4.39, 25.98], [0.58, 4.39, 24.36], [2.42, 4.38, 22.77], [0.6, 4.4, 21.11], [2.35, 4.45, 19.53], [3.38, 2.84, 30.83], [-0.36, 2.84, 29.2], [3.38, 2.84, 27.6], [-0.36, 2.84, 25.98], [3.38, 2.84, 24.36], [-0.37, 2.84, 22.75], [3.34, 2.86, 21.01], [-0.35, 2.87, 19.58], [0.59, 7.49, 30.83], [2.43, 7.49, 29.2], [0.58, 7.49, 27.6], [2.43, 7.49, 25.98], [0.58, 7.5, 24.37], [2.42, 7.49, 22.78], [0.57, 7.52, 21.12], [2.45, 7.45, 19.65], [3.38, 5.94, 30.83], [-0.36, 5.94, 29.2], [3.38, 5.94, 27.6], [-0.36, 5.94, 25.98], [3.37, 5.94, 24.37], [-0.37, 5.94, 22.79], [3.36, 5.9, 21.15], [-0.4, 5.95, 19.66]], "relaxed_positions_A": [[1.52, 4.34, 7.57], [0.05, 2.55, 7.9], [4.19, 0.6, 7.8], [1.39, 0.56, 7.84], [2.77, 6.34, 8.0], [-1.1, 4.68, 8.05], [0.82, 6.12, 9.36], [2.78, 4.53, 9.79], [4.18, 2.55, 9.75], [1.43, 2.55, 9.78], [2.79, 0.57, 9.9], [-1.92, 6.81, 10.11], [4.71, 0.32, 11.37], [-0.01, 6.55, 11.67], [-1.41, 4.56, 11.71], [1.37, 4.58, 11.72], [-0.01, 2.58, 11.76], [1.91, 1.08, 12.08], [3.68, 2.35, 13.28], [-0.01, 0.82, 13.57], [-1.39, 6.58, 13.67], [1.39, 6.56, 13.67], [2.79, 4.6, 13.76], [0.86, 3.09, 13.99], [-0.86, 4.37, 15.24], [2.8, 2.84, 15.51], [1.38, 0.82, 15.57], [4.19, 0.85, 15.52], [-0.03, 6.59, 15.72], [1.93, 5.1, 16.05], [-1.97, 6.27, 17.51], [0.08, 4.79, 17.53], [1.46, 2.78, 17.52], [4.1, 2.86, 17.42], [0.03, 0.88, 17.56], [0.7, 7.38, 17.8], [0.6, 1.26, 30.87], [2.44, 1.26, 29.24], [0.59, 1.27, 27.64], [2.44, 1.27, 26.02], [0.6, 1.27, 24.4], [2.45, 1.28, 22.8], [0.6, 1.25, 21.16], [2.37, 1.25, 19.57], [0.6, 4.36, 30.87], [2.44, 4.36, 29.24], [0.59, 4.37, 27.64], [2.44, 4.37, 26.02], [0.6, 4.36, 24.41], [2.45, 4.35, 22.81], [0.62, 4.38, 21.15], [2.4, 4.41, 19.56], [3.39, 2.81, 30.87], [-0.35, 2.81, 29.24], [3.39, 2.82, 27.64], [-0.35, 2.82, 26.02], [3.4, 2.81, 24.41], [-0.36, 2.82, 22.79], [3.38, 2.82, 21.08], [-0.31, 2.83, 19.61], [0.6, 7.46, 30.87], [2.44, 7.46, 29.24], [0.59, 7.47, 27.64], [2.44, 7.47, 26.02], [0.6, 7.47, 24.41], [2.44, 7.46, 22.82], [0.6, 7.49, 21.19], [2.47, 7.4, 19.69], [3.39, 5.91, 30.87], [-0.35, 5.91, 29.24], [3.39, 5.92, 27.64], [-0.35, 5.92, 26.02], [3.39, 5.91, 24.42], [-0.34, 5.92, 22.83], [3.4, 5.87, 21.21], [-0.37, 5.93, 19.68]], "largest_force_eV_per_A": 0.024}, "run_times": ["structure search with the learned potential PET-MAD and D3 (76 atoms): 101 s on 16 vCPUs (AMD EPYC).", "r²SCAN+rVV10 relaxation of a slab in our DFT code, 3 runs (36 to 76 atoms): 26 to 195 s each on 16 vCPUs (AMD EPYC, Intel Xeon).", "r²SCAN+rVV10 single point of a slab in our DFT code, 3 runs (36 to 76 atoms): 28 to 203 s each on 16 vCPUs (Intel Xeon)."]}